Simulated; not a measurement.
{"formula": "Ca2Rh3AuSn4", "space_group": "P-4m2", "property": "electric field gradients and quadrupole couplings", "method": {"name": "r²SCAN", "program": "dft", "known_error": "These runs use's own PAW data, which differ from the ground state's."}, "notes": ["The gradients are for atoms at rest. Vzz is the tensor's principal value of largest size. A coupling is the size of eQVzz/h, for the isotope's tabulated quadrupole moment Q (Stone, IAEA, INDC(NDS)-0833, 2021). A site's number counts its element's sites in the structure's order.", "Spin–orbit coupling is left out, which can move the gradients at and beside Au and Sn. In our tests it moved some heavy elements' by next to nothing, and Bi's in Bi₂Se₃ by over half."], "caution": "Some of these results are doubtful; see the notes after them.", "values": {"sites": {"Ca": {"Vzz_1e21_V_per_m2": 0.94, "asymmetry": 0.41, "isotope": "43Ca", "quadrupole_coupling_size_MHz": 0.923, "highest_NQR_line_MHz": 0.194}, "Rh1": {"Vzz_1e21_V_per_m2": 0.82, "asymmetry": 0.0}, "Rh2": {"Vzz_1e21_V_per_m2": -1.53, "asymmetry": 0.42}, "Au": {"Vzz_1e21_V_per_m2": 11.7, "asymmetry": 0.0, "Vzz_axis": "along c", "isotope": "197Au", "quadrupole_coupling_size_MHz": 154, "highest_NQR_line_MHz": 77.2}, "Sn1": {"Vzz_1e21_V_per_m2": -6.94, "asymmetry": 0.0}, "Sn2": {"Vzz_1e21_V_per_m2": -8.09, "asymmetry": 0.0}, "Sn3": {"Vzz_1e21_V_per_m2": 7.46, "asymmetry": 0.61}}}, "structure": {"cell": {"a": 4.526, "c": 10.742}, "sites": [["Ca", "2g", 0, 0.5, 0.248], ["Rh", "1a", 0, 0, 0], ["Rh", "2g", 0, 0.5, 0.6272], ["Au", "1b", 0.5, 0.5, 0], ["Sn", "1c", 0.5, 0.5, 0.5], ["Sn", "1d", 0, 0, 0.5], ["Sn", "2g", 0, 0.5, 0.8661]], "relaxed_in": "r²SCAN", "starting_structure": "a calculated one from the Alexandria database"}, "ground_state": {"method": "r²SCAN", "program": "dft", "energy_above_hull_meV_per_atom": 90, "magnetic_order": "none"}, "notes_on_the_results": {"notes": ["By Löwdin's projections in the DFT code, Au's d orbitals hold 9.63 electrons, and dxy + dx²−y² − (dxz + dyz)/2 − dz² is −0.01, with z along the axis of Vzz. These counts move charge from anions to cations, so they compare only between sites with like neighbours, and to about 0.03 electron. A positive imbalance makes Vzz more positive, but uneven p orbitals, which aren't counted, often outweigh it.", "The gradient at Au is less sure than the known error says. Those of linear gold(I) were 11 to 38% too small, and those of square-planar gold(III) up to 1.9 mm/s off, most of all where the measured one is near zero.", "At Ca, Rh1, Rh2, Sn1, Sn2 and Sn3, a coarser mesh of k-points may change the gradient by up to a quarter, or by 0.04 × 10²¹ V/m² where it is small."]}, "run_times": {"this_property": ["r²SCAN single point with electric field gradients (10 atoms, 1,800 k-points): 6.8 min on 4 vCPUs (Intel Xeon).", "r²SCAN single point with electric field gradients on a coarser k-mesh as a check (10 atoms, 784 k-points): 48 s on 4 vCPUs (Intel Xeon).", "r²SCAN single point (10 atoms, 384 k-points): 48 s on 4 vCPUs (Intel Xeon).", "Together these used 34 vCPU-minutes."]}}